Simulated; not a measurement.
{"formula": "CaLaAgTe3", "space_group": "P2_1/m", "property": "point defect", "of": {"defect": "Ag on Ca's site"}, "method": {"name": "r²SCAN+rVV10 supercell at one k-point, searched from several starting structures in PBEsol, corrected for its size, and set against HSE06's band edges", "program": "VASP 6.6.1, with our DFT code for the band edges and the permittivity, and pydefect 0.10.1 for the correction", "known_error": "This sort of defect wasn't checked systematically, but donors' levels deeper than 0.1 eV were 0.4 eV from measured ones on average, and anion vacancies' 0.6 eV, and localised holes were up to 0.8 eV too deep; formation energies were 0.5 eV off for Schottky and Frenkel pairs, nearly all in halides, and a like calculation of neutral oxygen vacancies was 0.8 eV off."}, "notes": ["Charges from +1 to −3 were calculated, in a supercell of 48 atoms whose images lie 11.7 Å apart. There, at one mean-value k-point, away from Γ, VASP relaxed 19 defect structures with PBEsol, and then, with r²SCAN+rVV10, the best at each charge that the defect held. A relaxation stops, often at its first step in the second functional, once it is predicted to gain under 4 meV more in the first or 8 meV in the second, and that gain is counted. One that runs out of steps may have up to 50 meV left. The size correction (after Kumagai and Oba) uses a static permittivity of 12.6 to 17.5 by axis.", "Where Ag has a partly filled d or f shell, its levels are less sure, since r²SCAN misplaces such a shell. Much of the conduction-band bottom lies on La, whose 4f levels r²SCAN+rVV10 misplaces, so the defect's levels are less sure than usual.", "Only the nearest neighbours are listed, so longer bonds may be left out.", "The remaining notes are on the crystal's structure and ground state.", "r²SCAN+rVV10 puts Cu's and Ag's filled d levels too high, so such a compound's gap is typically 0.6 to 1.1 eV too narrow, and can close.", "With spin–orbit coupling a gap in r²SCAN+rVV10 is usually too narrow, so it needn't be nearer the real one than the gap without."], "caution": "Some of these results are doubtful; see the notes after them.", "values": {"host_band_gap_eV": 1.25, "stable_charges": [0, -1], "further_charges_may_be_stable": true, "transition_levels": [{"charges": "0/-1", "above_valence_band_eV": 0.1, "below_conduction_band_eV": 1.15}], "formation_energy_with_fermi_level_at_valence_band_top_eV": {"0": 1.14, "-1": 1.24}, "formation_energy_with_fermi_level_in_mid_gap_eV": 0.62, "growth_for_these_energies": {"favours_the_defect": "most", "chemical_potentials_from_elements_at_0_K_eV": {"Ag": 0.0, "Ca": -3.61}, "in_equilibrium_with": ["the phases into which the crystal would decompose, in its place", "elemental Ag", "solid CaTe from the Materials Project", "solid Ag₂Te from the Materials Project"]}, "opposite_growth": {"chemical_potentials_from_elements_at_0_K_eV": {"Ag": 0.0, "Ca": -3.5}, "in_equilibrium_with": ["the phases into which the crystal would decompose, in its place", "elemental Ag", "solid CaTe from the Materials Project", "solid LaTe₂ from the Materials Project", "solid La₆Te₁₁ from our own calculations"], "adds_to_formation_energy_eV": 0.11}, "unpaired_electrons": {"0": 1, "-1": 0}}, "structure": {"cell": {"a": 8.944, "b": 4.37, "c": 9.805, "beta": 102.97}, "sites": [["Ag", "2e", 0.0803, 0.25, 0.0794], ["Ca", "2e", 0.6685, 0.25, 0.6651], ["La", "2e", 0.1865, 0.25, 0.7419], ["Te", "2e", 0.0867, 0.25, 0.3697], ["Te", "2e", 0.5815, 0.25, 0.3374], ["Te", "2e", 0.7459, 0.25, 0.9963]], "relaxed_in": "r²SCAN+rVV10", "starting_structure": "a calculated one from the Alexandria database"}, "ground_state": {"method": "r²SCAN+rVV10", "program": "our DFT code", "energy_above_hull_meV_per_atom": 21, "magnetic_order": "none"}, "notes_on_the_results": {"notes": ["Aligned by the mean electrostatic potential, HSE06's valence-band top lies 0.23 eV below r²SCAN+rVV10's, and its conduction-band bottom 0.07 eV above r²SCAN+rVV10's, whose gap is 0.95 eV with the supercell's settings. These values leave out spin–orbit coupling, which narrows the ground state's gap by 0.20 eV. Unless it is said below, a deep level stays put while those edges move, so its depth changes by that edge's shift.", "At the level (0/−1) the hole is localised on a pair of Te that were 4.24 Å apart, though it is at the point of spreading. Its energy is taken from the orbital that it empties, in the distorted cell with that orbital filled, since r²SCAN would spread it out, and moves with the valence-band top from r²SCAN to HSE06. In our tests holes that spread this far over their neighbours came out 0.2 to 0.3 eV too deep in a cell of the usual size. So this acceptor may really be shallow. It isn't known whether the defect can turn positive, since no starting structure put a second hole into the first one's distortion.", "At a charge of −1, it has 3 Te at 2.80 Å, where Ca had 6 Te at 3.12 to 3.17 Å and 2 Ag at 3.68 Å (of which 2 Ag are now 4.33 to 4.37 Å away and 3 Te are now 3.63 to 3.72 Å away), and lies 0.9 Å off the site. At a charge of 0 the defect has the localised hole. It is shared by two Te, which close from 4.24 to 3.61 Å and hold 28% and 17% of its orbital.", "These energies put the crystal 21 meV per atom above its competing phases of other formulas, which is within the functional's error, so it is taken as level with them, which narrows the chemical potentials' range or fixes them.", "These further numbers aren't settled. The distortion that traps the hole costs 0.44 eV, so that its light would peak at 0.71 eV.", "With the Fermi level less than 0.01 eV below the conduction-band bottom its energy is below zero, so it would form until it had pushed the Fermi level back."]}, "run_times": {"this_property": ["Our DFT code, r²SCAN single point, 2 runs (12 atoms): 14 s (24 k-points) and 23 s (100 k-points) on 4 vCPUs (AMD EPYC).", "Our DFT code, r²SCAN single point with band energies, 2 runs (12 atoms, 72 k-points): 11 s (bands at 33 k-points) and 19 s (bands at 124 k-points) on 16 vCPUs (AMD EPYC).", "Our DFT code, r²SCAN single point with band energies, 2 runs (12 atoms): 15 s (48 k-points, bands at 4 k-points) and 20 s (72 k-points, bands at 22 k-points) on 4 vCPUs.", "Our DFT code, HSE06 single point with band energies (12 atoms, 48 k-points, bands at 3 k-points): 2.3 min on 32 vCPUs (Intel Xeon).", "Our DFT code, HSE06 single point (12 atoms, 48 k-points): 97 s on 32 vCPUs (Intel Xeon).", "Our DFT code, r²SCAN DFPT Γ-point phonons, permittivity and Born charges with their ground state (12 atoms, 72 k-points, further k-points of its own for the field's response): 1.9 min on 16 vCPUs (AMD EPYC).", "pydefect, finite-size charge corrections, 21 runs: 2 to 3 s each on 4 vCPUs (AMD EPYC), summing to 47 s.", "Its runs, timed or not, include those on the perfect crystal, and any on an element, but not those behind its hull of competing phases."]}}